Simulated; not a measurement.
{"formula": "Sc4Co2IrCu", "space_group": "R-3m", "property": "plasma frequency and Fermi velocity", "method": {"name": "r²SCAN", "program": "The DFT code and BoltzTraP2 26.3.1", "known_error": "In our tests on 28 metals, its plasma frequencies missed the measured ones by 13% in the median and were mostly too high, most of all in the magnets Fe and FeSn, at 1.7 and 2.6 times the measured."}, "notes": ["BoltzTraP2 interpolated the bands from 1640 irreducible k-points. The sums over the Fermi surface are at 300 K, without spin–orbit coupling, averaged over magnetic domains. The plasma frequency is Drude's, unscreened. All electrons are taken to have one mean free path λ, which isn't calculated. Correlations that make electrons heavier are left out.", "These are the figures of the magnetic order that is given, and can change much with that order.", "The remaining notes are on the crystal's structure and ground state.", "r²SCAN puts the magnetic metals Cr, Fe and Co too low in energy beside many of their compounds, so one that has been made can seem unstable, most of all where that element is among its competing phases.", "r²SCAN can give a metal moments that are too large, or that the real one lacks, and can choose the wrong order."], "structure": {"cell": {"a": 4.521, "c": 22.203}, "sites": [["Sc", "6c", 0, 0, 0.1233], ["Sc", "6c", 0, 0, 0.3737], ["Co", "6c", 0, 0, 0.25], ["Ir", "3a", 0, 0, 0], ["Cu", "3b", 0, 0, 0.5]], "relaxed_in": "r²SCAN", "starting_structure": "a calculated one from the Alexandria database"}, "values": {"plasma_frequency_eV": 3.21, "rms_fermi_velocity_1e5_m_per_s": 3.19, "resistivity_times_mean_free_path_1e-16_ohm_m2": 17.1, "lowest_plasma_frequency_eV": 3.19, "highest_plasma_frequency_eV": 3.24, "resistivity_times_mean_free_path_along_best_axis_1e-16_ohm_m2": 16.7, "resistivity_times_mean_free_path_along_worst_axis_1e-16_ohm_m2": 17.3}, "ground_state": {"method": "r²SCAN", "program": "dft", "energy_above_hull_meV_per_atom": 21, "magnetic_order": "antiferromagnetic"}, "notes_on_the_results": {"notes": ["The plasma frequency is 3.19 eV in the ab plane and 3.24 along c, with a root mean square of 3.21. On their own k-mesh, these sums have 0.63 states per eV and atom at the Fermi level.", "The resistivity times λ is 17.3 × 10⁻¹⁶ Ω m² in the ab plane and 16.7 along c, with a harmonic mean of 17.1."]}, "run_times": {"this_property": ["r²SCAN single point with band energies, 12 runs (16 atoms, 336 k-points, spin-polarised): from 32 s (bands at 78 k-points) to 2.0 min (bands at 320 k-points) on 16 vCPUs (AMD EPYC), summing to 16 min.", "BoltzTraP2, band interpolation and Boltzmann transport, 4 runs (16 atoms, 14 bands): from 5 s (78 irreducible k-points) to 21 s (1,640 irreducible k-points) on 4 vCPUs (AMD EPYC), summing to 39 s.", "Together these used 4.4 vCPU-hours."]}}